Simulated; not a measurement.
{"material": "amorphous Ti₀.₇Al₀.₃O₁.₈₅ on InGaP₂", "family": "amorphous insulators on silicon, germanium and other cubic channels", "design": {"channel": "InGaP2", "host": "Ti", "guest": "Al", "share": 0.3, "nitrogen": 0}, "what": "one periodic stack of amorphous Ti₀.₇Al₀.₃O₁.₈₅ and InGaP₂(001), with two interfaces", "formula": "Al14Ga24In24Ti33O99P40", "method": "A stack is periodic, with two abrupt interfaces on InGaP₂(001), and has no native oxide, interlayer, hydrogen or fixed charge. Both of the channel's faces end in Ga and In. The insulator has just enough extra anions to take the electrons of the faces' cut bonds. The channel is an unstrained, ordered cell of eight atoms, and not a random alloy. The insulator was melted and quenched between the faces by the learned potential PET-MAD, with every mass set to 25 u, under restraints that keep the channel whole, its back bonds free of anions, the anions apart and the film unpolarised. Then r²SCAN relaxed it for up to about eight steps at one k-point, with the channel's inner planes held, and lined up the two sides by the potentials at their atoms. The insulator's edges are medians over 6 cells of the glass alone, which PET-MAD quenched and r²SCAN relaxed. They are from PBE0 with 1/ε∞ of exact exchange, in one snapshot of PET-MAD's zero-point and 300 K vibrations. The channel's edges are HSE06's at r²SCAN's lattice, with the valence edge raised as spin–orbit coupling raises r²SCAN's. The code is our DFT code, but for the channel's lattice and spin–orbit shift and the glass's ε∞, which are VASP's.", "check_against_measurements": {"summary": "This method failed its check, against internal photoemission from one group on 12 channels and photoemission from seven groups on silicon. Between channels, a change in the insulator's conduction edge over the channel's valence edge was 0.68 eV off (root mean square), where 0.5 was allowed and predicting no change gives 0.70. A change of insulator was 0.69 eV off for electrons, against 0.64, and 0.87 for holes, against 0.92. Without silica, both were about twice as far off as predicting no change. Against internal photoemission, the conduction edges of insulators other than silica lay 0.5 eV too low on silicon, on average, and 0.5 eV too high on germanium. Barriers for holes were 0.7 eV too high on average, and Al₂O₃'s and HfO₂'s on silicon 0.9 to 2.3 eV too high. Nine of the alloy channels weren't compared, SiGe among them. The channel's gap, which the barrier for electrons subtracts, is unchecked, as are the density, the permittivity and the bonds.", "properties": {}}, "caveats": ["The potential feels no long-range field, and it sets where the ions near the interface end up, and so the interface's dipole. Melting eight pairs again in r²SCAN moved their mean barriers by up to 0.7 eV, and the standard errors leave that out.", "A stack has a gap if r²SCAN gives it over 0.3 eV at its one k-point. The others are averaged in, and the mean is unsound if they are the majority.", "By our own rule, a cell is partly crystallised if its cations' strongest Bragg peak is over half a perfect crystal's. Glassy ones have 0.15 to 0.4 of it, and some lie between.", "The hybrid's gaps of these glasses can miss those of real films by about 2 eV either way. Silica's is 9.9 eV against a measured 8.9 (Afanas'ev and Stesmans, 2000)."], "this_stack": {"electron_barrier_ev": 1.017, "hole_barrier_ev": 2.532, "r2scan_gap_at_one_k_point_ev": 1.928}, "mean_of_all_stacks": {"electron_barrier_ev": 0.91, "hole_barrier_ev": 2.639, "percent_with_a_gap": 100.0}, "partly_crystallised": false, "strongest_bragg_peak_of_the_cations": 0.221, "mean_atom_of_the_channel_faces": {"bonds_to_insulator_anions": 2.438, "bonds_to_insulator_cations": 0.375, "bonds_along_the_face": 0.0, "share_with_under_four_bonds": 0.0}, "largest_force_left_ev_angstrom": 0.111, "quench_ps": 14.4, "structure_from_learned_potential": {"lattice_angstrom": [[11.355, 0.0, 0.0], [0.0, 11.355, 0.0], [0.0, 0.0, 31.954]], "sites_fractional": [["Ga", 0.9769, 0.9712, 0.4388], ["In", 0.2734, 0.3102, 0.4516], ["Ga", 0.0011, 0.4896, 0.4381], ["In", 0.2912, 0.7912, 0.4423], ["Ga", 0.5139, 0.0137, 0.4403], ["In", 0.7782, 0.2871, 0.4514], ["Ga", 0.4949, 0.5173, 0.4452], ["In", 0.7286, 0.7336, 0.4447], ["P", 0.1224, 0.3709, 0.396], ["P", 0.3869, 0.1481, 0.407], ["P", 0.1205, 0.8714, 0.3998], ["P", 0.3927, 0.6388, 0.3969], ["P", 0.6155, 0.3778, 0.405], ["P", 0.8823, 0.1321, 0.4032], ["P", 0.6212, 0.8789, 0.3972], ["P", 0.8816, 0.6235, 0.4007], ["Ga", 0.001, 0.2466, 0.3555], ["In", 0.2543, 0.0099, 0.3577], ["Ga", 0.0011, 0.7462, 0.3559], ["In", 0.2544, 0.5072, 0.3551], ["Ga", 0.5053, 0.2546, 0.3571], ["In", 0.7559, 0.007, 0.3552], ["Ga", 0.5057, 0.7567, 0.3531], ["In", 0.7475, 0.4985, 0.356], ["P", 0.1144, 0.125, 0.3109], ["P", 0.3856, 0.375, 0.3109], ["P", 0.1144, 0.625, 0.3109], ["P", 0.3856, 0.875, 0.3109], ["P", 0.6144, 0.125, 0.3109], ["P", 0.8856, 0.375, 0.3109], ["P", 0.6144, 0.625, 0.3109], ["P", 0.8856, 0.875, 0.3109], ["Ga", 0.0, 0.0, 0.2665], ["In", 0.25, 0.25, 0.2665], ["Ga", 0.0, 0.5, 0.2665], ["In", 0.25, 0.75, 0.2665], ["Ga", 0.5, 0.0, 0.2665], ["In", 0.75, 0.25, 0.2665], ["Ga", 0.5, 0.5, 0.2665], ["In", 0.75, 0.75, 0.2665], ["P", 0.1144, 0.375, 0.2221], ["P", 0.3856, 0.125, 0.2221], ["P", 0.1144, 0.875, 0.2221], ["P", 0.3856, 0.625, 0.2221], ["P", 0.6144, 0.375, 0.2221], ["P", 0.8856, 0.125, 0.2221], ["P", 0.6144, 0.875, 0.2221], ["P", 0.8856, 0.625, 0.2221], ["Ga", 0.0, 0.25, 0.1777], ["In", 0.25, 0.0, 0.1777], ["Ga", 0.0, 0.75, 0.1777], ["In", 0.25, 0.5, 0.1777], ["Ga", 0.5, 0.25, 0.1777], ["In", 0.75, 0.0, 0.1777], ["Ga", 0.5, 0.75, 0.1777], ["In", 0.75, 0.5, 0.1777], ["P", 0.1144, 0.125, 0.1333], ["P", 0.3856, 0.375, 0.1333], ["P", 0.1144, 0.625, 0.1333], ["P", 0.3856, 0.875, 0.1333], ["P", 0.6144, 0.125, 0.1333], ["P", 0.8856, 0.375, 0.1333], ["P", 0.6144, 0.625, 0.1333], ["P", 0.8856, 0.875, 0.1333], ["Ga", 0.0012, 0.9993, 0.0896], ["In", 0.2569, 0.2421, 0.0871], ["Ga", 0.0038, 0.4962, 0.0921], ["In", 0.2599, 0.7449, 0.0856], ["Ga", 0.5053, 0.9913, 0.0865], ["In", 0.7503, 0.2455, 0.087], ["Ga", 0.5025, 0.4975, 0.0896], ["In", 0.752, 0.7478, 0.0876], ["P", 0.115, 0.3759, 0.0481], ["P", 0.3868, 0.1084, 0.0406], ["P", 0.1226, 0.8853, 0.0453], ["P", 0.3987, 0.6117, 0.0413], ["P", 0.618, 0.3808, 0.0439], ["P", 0.8822, 0.1099, 0.0428], ["P", 0.6302, 0.876, 0.0396], ["P", 0.8933, 0.6149, 0.0473], ["Ga", 0.9968, 0.249, 0.006], ["In", 0.2293, 0.0122, 0.9889], ["Ga", 0.0168, 0.7434, 0.0076], ["In", 0.2402, 0.4976, 0.9977], ["Ga", 0.4967, 0.2523, 0.0031], ["In", 0.7863, 0.9744, 0.9853], ["Ga", 0.5366, 0.7309, 0.9977], ["In", 0.781, 0.4796, 0.9981], ["O", 0.1256, 0.3967, 0.9508], ["Al", 0.2914, 0.6658, 0.6604], ["Ti", 0.346, 0.1149, 0.8755], ["Ti", 0.6573, 0.3828, 0.6744], ["O", 0.3098, 0.1129, 0.9351], ["O", 0.0046, 0.8509, 0.5357], ["O", 0.8565, 0.1163, 0.94], ["Ti", 0.6134, 0.5307, 0.9121], ["Ti", 0.6746, 0.6045, 0.5309], ["O", 0.0374, 0.2916, 0.8092], ["O", 0.16, 0.2972, 0.5011], ["O", 0.6464, 0.3476, 0.6195], ["O", 0.7236, 0.2369, 0.5095], ["O", 0.1839, 0.5511, 0.6486], ["Ti", 0.3929, 0.7406, 0.8497], ["Ti", 0.3802, 0.8352, 0.74], ["Al", 0.4192, 0.4569, 0.5584], ["O", 0.8861, 0.1266, 0.8526], ["O", 0.4075, 0.7652, 0.9645], ["Al", 0.7043, 0.1047, 0.6313], ["O", 0.3354, 0.7022, 0.6101], ["O", 0.0591, 0.0381, 0.4821], ["Ti", 0.1667, 0.9001, 0.8867], ["O", 0.152, 0.0237, 0.5668], ["O", 0.8976, 0.2604, 0.7402], ["O", 0.056, 0.815, 0.8572], ["Ti", 0.3336, 0.4702, 0.8848], ["O", 0.1131, 0.5653, 0.4688], ["Ti", 0.5087, 0.9443, 0.6535], ["Ti", 0.1341, 0.5264, 0.5908], ["O", 0.3808, 0.7913, 0.7983], ["Ti", 0.6567, 0.1241, 0.8483], ["O", 0.2475, 0.3521, 0.6735], ["Al", 0.8935, 0.2727, 0.6833], ["O", 0.2634, 0.7475, 0.887], ["Ti", 0.1942, 0.1994, 0.6864], ["Al", 0.3806, 0.4172, 0.6596], ["O", 0.6597, 0.651, 0.9611], ["O", 0.1512, 0.0859, 0.651], ["O", 0.9069, 0.6142, 0.8223], ["O", 0.4864, 0.338, 0.6883], ["O", 0.9792, 0.606, 0.6134], ["O", 0.4175, 0.4334, 0.6103], ["O", 0.6588, 0.6864, 0.5838], ["Al", 0.1596, 0.279, 0.8476], ["O", 0.6708, 0.1439, 0.5783], ["O", 0.3422, 0.1537, 0.7026], ["Ti", 0.663, 0.8488, 0.8908], ["O", 0.7164, 0.4597, 0.5455], ["O", 0.3004, 0.7122, 0.4991], ["O", 0.1467, 0.4293, 0.7477], ["Ti", 0.3062, 0.1228, 0.7674], ["O", 0.8314, 0.9993, 0.5312], ["Ti", 0.0146, 0.0305, 0.5343], ["Ti", 0.6473, 0.3167, 0.5611], ["O", 0.0718, 0.5591, 0.887], ["Al", 0.049, 0.2975, 0.7535], ["O", 0.0464, 0.407, 0.5727], ["O", 0.1544, 0.1824, 0.7437], ["Ti", 0.9023, 0.2797, 0.8435], ["O", 0.2759, 0.2938, 0.8915], ["O", 0.5703, 0.1097, 0.6636], ["Al", 0.1258, 0.4527, 0.6907], ["O", 0.3649, 0.9664, 0.6279], ["O", 0.4833, 0.445, 0.9003], ["O", 0.9693, 0.1867, 0.5428], ["Al", 0.9665, 0.1195, 0.9004], ["O", 0.896, 0.5717, 0.9477], ["O", 0.1084, 0.8361, 0.6193], ["O", 0.2969, 0.5535, 0.9319], ["O", 0.4771, 0.9346, 0.7077], ["O", 0.7961, 0.6992, 0.6641], ["O", 0.2848, 0.7666, 0.7021], ["Ti", 0.2356, 0.2611, 0.9479], ["O", 0.6863, 0.9479, 0.632], ["O", 0.6807, 0.5426, 0.8635], ["O", 0.5063, 0.3381, 0.5402], ["O", 0.8524, 0.8072, 0.5881], ["O", 0.89, 0.8098, 0.9759], ["O", 0.8856, 0.4185, 0.878], ["Ti", 0.8415, 0.8298, 0.5203], ["O", 0.4945, 0.592, 0.547], ["O", 0.4739, 0.852, 0.5571], ["O", 0.4262, 0.8977, 0.4677], ["O", 0.1166, 0.6481, 0.5538], ["Al", 0.8109, 0.5056, 0.8385], ["O", 0.6933, 0.4193, 0.9411], ["O", 0.1567, 0.6371, 0.8002], ["O", 0.6988, 0.1677, 0.7975], ["Ti", 0.022, 0.3226, 0.5233], ["O", 0.5314, 0.7538, 0.8785], ["O", 0.3909, 0.5055, 0.764], ["O", 0.5066, 0.7214, 0.7371], ["O", 0.1465, 0.6638, 0.9825], ["Ti", 0.2054, 0.9703, 0.616], ["O", 0.8025, 0.3784, 0.805], ["Ti", 0.0463, 0.6626, 0.8413], ["Ti", 0.4945, 0.5736, 0.7264], ["Al", 0.7586, 0.2742, 0.7653], ["Al", 0.8127, 0.7062, 0.9447], ["O", 0.666, 0.9124, 0.9417], ["Ti", 0.8912, 0.5688, 0.6611], ["Ti", 0.7449, 0.2507, 0.9402], ["O", 0.2278, 0.4148, 0.8333], ["O", 0.621, 0.5906, 0.4717], ["Ti", 0.4789, 0.7201, 0.5868], ["O", 0.8254, 0.1679, 0.6541], ["O", 0.591, 0.0306, 0.4955], ["O", 0.2552, 0.1661, 0.8254], ["O", 0.6644, 0.8069, 0.5048], ["O", 0.4648, 0.1654, 0.7654], ["O", 0.3921, 0.5614, 0.6817], ["O", 0.1203, 0.1687, 0.9778], ["Ti", 0.9947, 0.4618, 0.921], ["O", 0.6221, 0.1978, 0.9691], ["O", 0.6791, 0.9687, 0.8535], ["Ti", 0.5065, 0.1895, 0.7107], ["O", 0.632, 0.5202, 0.701], ["O", 0.3537, 0.3236, 0.9797], ["O", 0.8858, 0.3329, 0.972], ["O", 0.361, 0.4633, 0.4745], ["O", 0.825, 0.6662, 0.517], ["O", 0.8271, 0.4126, 0.6697], ["O", 0.0379, 0.2615, 0.8869], ["O", 0.3686, 0.5796, 0.8444], ["Ti", 0.2457, 0.51, 0.7881], ["Ti", 0.2239, 0.5833, 0.5072], ["O", 0.9267, 0.3832, 0.4757], ["O", 0.669, 0.2715, 0.72], ["O", 0.2636, 0.4849, 0.5533], ["O", 0.5452, 0.7858, 0.6395], ["O", 0.1904, 0.8736, 0.9454], ["O", 0.7892, 0.7539, 0.8942], ["O", 0.0463, 0.3086, 0.6874], ["Ti", 0.7202, 0.786, 0.6246], ["Al", 0.7078, 0.0919, 0.5276], ["Ti", 0.0112, 0.7571, 0.5851], ["O", 0.3093, 0.9623, 0.8659], ["Ti", 0.2681, 0.7228, 0.9448], ["O", 0.0854, 0.0298, 0.8972], ["O", 0.4955, 0.1348, 0.8624], ["O", 0.7171, 0.2412, 0.8845], ["Al", 0.5319, 0.8868, 0.5093], ["O", 0.8733, 0.8616, 0.4631], ["O", 0.2977, 0.9737, 0.7614], ["O", 0.0035, 0.5528, 0.6971]]}, "structure_after_r2scan": {"lattice_angstrom": [[11.355, 0.0, 0.0], [0.0, 11.355, 0.0], [0.0, 0.0, 31.954]], "sites_fractional": [["Ga", 0.9697, 0.9728, 0.4397], ["In", 0.2643, 0.2907, 0.4486], ["Ga", 0.9972, 0.4879, 0.4373], ["In", 0.2831, 0.7874, 0.4442], ["Ga", 0.5068, 0.0087, 0.4402], ["In", 0.7709, 0.2857, 0.4513], ["Ga", 0.4972, 0.5179, 0.4427], ["In", 0.7268, 0.7333, 0.4478], ["P", 0.1185, 0.3694, 0.3951], ["P", 0.3853, 0.1423, 0.405], ["P", 0.1145, 0.8701, 0.4012], ["P", 0.3895, 0.6409, 0.3969], ["P", 0.6134, 0.3768, 0.4038], ["P", 0.8778, 0.1324, 0.4031], ["P", 0.6189, 0.8758, 0.3985], ["P", 0.88, 0.626, 0.4019], ["Ga", 0.9979, 0.2452, 0.3549], ["In", 0.2503, 0.0044, 0.3576], ["Ga", 0.9993, 0.7456, 0.3558], ["In", 0.2539, 0.5059, 0.3552], ["Ga", 0.504, 0.2538, 0.3561], ["In", 0.7528, 0.0042, 0.3555], ["Ga", 0.5049, 0.7562, 0.3531], ["In", 0.7486, 0.4994, 0.3561], ["P", 0.1144, 0.125, 0.3109], ["P", 0.3856, 0.375, 0.3109], ["P", 0.1144, 0.625, 0.3109], ["P", 0.3856, 0.875, 0.3109], ["P", 0.6144, 0.125, 0.3109], ["P", 0.8856, 0.375, 0.3109], ["P", 0.6144, 0.625, 0.3109], ["P", 0.8856, 0.875, 0.3109], ["Ga", 0.0, 0.0, 0.2665], ["In", 0.25, 0.25, 0.2665], ["Ga", 0.0, 0.5, 0.2665], ["In", 0.25, 0.75, 0.2665], ["Ga", 0.5, 0.0, 0.2665], ["In", 0.75, 0.25, 0.2665], ["Ga", 0.5, 0.5, 0.2665], ["In", 0.75, 0.75, 0.2665], ["P", 0.1144, 0.375, 0.2221], ["P", 0.3856, 0.125, 0.2221], ["P", 0.1144, 0.875, 0.2221], ["P", 0.3856, 0.625, 0.2221], ["P", 0.6144, 0.375, 0.2221], ["P", 0.8856, 0.125, 0.2221], ["P", 0.6144, 0.875, 0.2221], ["P", 0.8856, 0.625, 0.2221], ["Ga", 0.0, 0.25, 0.1777], ["In", 0.25, 0.0, 0.1777], ["Ga", 0.0, 0.75, 0.1777], ["In", 0.25, 0.5, 0.1777], ["Ga", 0.5, 0.25, 0.1777], ["In", 0.75, 0.0, 0.1777], ["Ga", 0.5, 0.75, 0.1777], ["In", 0.75, 0.5, 0.1777], ["P", 0.1144, 0.125, 0.1333], ["P", 0.3856, 0.375, 0.1333], ["P", 0.1144, 0.625, 0.1333], ["P", 0.3856, 0.875, 0.1333], ["P", 0.6144, 0.125, 0.1333], ["P", 0.8856, 0.375, 0.1333], ["P", 0.6144, 0.625, 0.1333], ["P", 0.8856, 0.875, 0.1333], ["Ga", 0.9991, 0.0015, 0.0896], ["In", 0.2548, 0.2446, 0.0872], ["Ga", 0.0024, 0.4979, 0.0922], ["In", 0.2558, 0.7478, 0.0857], ["Ga", 0.5026, 0.9934, 0.0867], ["In", 0.7485, 0.247, 0.0871], ["Ga", 0.5007, 0.4999, 0.0895], ["In", 0.7471, 0.7516, 0.0878], ["P", 0.113, 0.3787, 0.0479], ["P", 0.3831, 0.1097, 0.041], ["P", 0.1175, 0.8873, 0.0451], ["P", 0.3923, 0.6132, 0.0413], ["P", 0.6158, 0.3829, 0.0443], ["P", 0.8812, 0.1136, 0.042], ["P", 0.6227, 0.8777, 0.0394], ["P", 0.8894, 0.6179, 0.0486], ["Ga", 0.9959, 0.2531, 0.0049], ["In", 0.2247, 0.017, 0.9894], ["Ga", 0.0042, 0.7492, 0.0077], ["In", 0.2328, 0.5033, 0.9967], ["Ga", 0.4942, 0.253, 0.0046], ["In", 0.7759, 0.9815, 0.9871], ["Ga", 0.519, 0.7371, 0.9977], ["In", 0.7831, 0.4786, 0.9997], ["O", 0.1222, 0.4017, 0.9499], ["Al", 0.2661, 0.6877, 0.6618], ["Ti", 0.3238, 0.1153, 0.8746], ["Ti", 0.632, 0.4033, 0.6744], ["O", 0.3043, 0.1122, 0.9343], ["O", 0.9867, 0.8697, 0.5389], ["O", 0.8559, 0.128, 0.9372], ["Ti", 0.6018, 0.5267, 0.9177], ["Ti", 0.6603, 0.6184, 0.5336], ["O", 0.0386, 0.3232, 0.8072], ["O", 0.1648, 0.3102, 0.5017], ["O", 0.6315, 0.3449, 0.6214], ["O", 0.7015, 0.2495, 0.5091], ["O", 0.1617, 0.5739, 0.6469], ["Ti", 0.3711, 0.7862, 0.851], ["Ti", 0.3583, 0.857, 0.7397], ["Al", 0.4142, 0.4807, 0.5664], ["O", 0.8798, 0.1576, 0.8498], ["O", 0.3884, 0.7835, 0.9662], ["Al", 0.6851, 0.1271, 0.6323], ["O", 0.3211, 0.7239, 0.6132], ["O", 0.051, 0.0461, 0.4822], ["Ti", 0.1434, 0.908, 0.8876], ["O", 0.1389, 0.0378, 0.5672], ["O", 0.8797, 0.2841, 0.7417], ["O", 0.0281, 0.8236, 0.8611], ["Ti", 0.3327, 0.4968, 0.8846], ["O", 0.1014, 0.5416, 0.4763], ["Ti", 0.4907, 0.9641, 0.6544], ["Ti", 0.1151, 0.5508, 0.5886], ["O", 0.3584, 0.807, 0.7967], ["Ti", 0.6345, 0.1364, 0.8473], ["O", 0.226, 0.3695, 0.6658], ["Al", 0.8711, 0.2948, 0.6843], ["O", 0.2368, 0.7553, 0.8877], ["Ti", 0.1752, 0.2189, 0.6842], ["Al", 0.3608, 0.442, 0.6612], ["O", 0.6401, 0.6569, 0.96], ["O", 0.1292, 0.1039, 0.6505], ["O", 0.8928, 0.6214, 0.8255], ["O", 0.462, 0.3577, 0.6898], ["O", 0.9525, 0.6228, 0.6151], ["O", 0.432, 0.4899, 0.6187], ["O", 0.6436, 0.6979, 0.5874], ["Al", 0.1577, 0.2988, 0.8475], ["O", 0.6559, 0.1539, 0.578], ["O", 0.3222, 0.1738, 0.7008], ["Ti", 0.6577, 0.8734, 0.8905], ["O", 0.6981, 0.4723, 0.5494], ["O", 0.2899, 0.6862, 0.4961], ["O", 0.1392, 0.4472, 0.744], ["Ti", 0.2827, 0.1407, 0.7663], ["O", 0.8185, 0.0167, 0.5286], ["Ti", 0.0014, 0.0455, 0.5339], ["Ti", 0.6318, 0.3272, 0.5623], ["O", 0.0583, 0.5633, 0.8877], ["Al", 0.0344, 0.3197, 0.7511], ["O", 0.0301, 0.4321, 0.5672], ["O", 0.134, 0.2011, 0.7414], ["Ti", 0.903, 0.3066, 0.84], ["O", 0.2675, 0.2909, 0.8906], ["O", 0.5499, 0.1306, 0.6639], ["Al", 0.1073, 0.4732, 0.6878], ["O", 0.3468, 0.9862, 0.6286], ["O", 0.4714, 0.444, 0.9049], ["O", 0.9625, 0.2038, 0.5412], ["Al", 0.962, 0.1406, 0.8972], ["O", 0.8814, 0.5756, 0.9476], ["O", 0.0889, 0.856, 0.6241], ["O", 0.2903, 0.569, 0.9341], ["O", 0.458, 0.9584, 0.7087], ["O", 0.7797, 0.7246, 0.6672], ["O", 0.26, 0.7921, 0.7022], ["Ti", 0.2355, 0.2647, 0.9472], ["O", 0.6674, 0.9688, 0.6342], ["O", 0.6621, 0.555, 0.8681], ["O", 0.4849, 0.353, 0.5479], ["O", 0.8293, 0.8272, 0.5887], ["O", 0.8737, 0.8118, 0.977], ["O", 0.8663, 0.4258, 0.8798], ["Ti", 0.8269, 0.8434, 0.5222], ["O", 0.4825, 0.6103, 0.5469], ["O", 0.4598, 0.8652, 0.5596], ["O", 0.416, 0.8961, 0.4689], ["O", 0.0977, 0.68, 0.5598], ["Al", 0.7906, 0.5191, 0.8425], ["O", 0.6855, 0.4167, 0.9449], ["O", 0.1446, 0.6473, 0.8033], ["O", 0.6747, 0.1866, 0.7966], ["Ti", 0.0198, 0.3373, 0.5206], ["O", 0.5104, 0.8164, 0.8744], ["O", 0.3812, 0.5309, 0.7706], ["O", 0.4852, 0.743, 0.7348], ["O", 0.1328, 0.6703, 0.9821], ["Ti", 0.1874, 0.9867, 0.6168], ["O", 0.7849, 0.3966, 0.8065], ["Ti", 0.0313, 0.671, 0.8443], ["Ti", 0.4719, 0.5951, 0.7277], ["Al", 0.7389, 0.2937, 0.7664], ["Al", 0.7964, 0.7098, 0.9447], ["O", 0.6574, 0.9355, 0.9412], ["Ti", 0.8694, 0.5904, 0.6632], ["Ti", 0.737, 0.2498, 0.9406], ["O", 0.2316, 0.4351, 0.835], ["O", 0.6143, 0.5933, 0.4734], ["Ti", 0.4645, 0.7339, 0.5896], ["O", 0.8077, 0.1853, 0.6562], ["O", 0.5763, 0.0367, 0.4958], ["O", 0.2374, 0.178, 0.8236], ["O", 0.6506, 0.8146, 0.5075], ["O", 0.4408, 0.1838, 0.7651], ["O", 0.3497, 0.5775, 0.6894], ["O", 0.1182, 0.1734, 0.9766], ["Ti", 0.9851, 0.462, 0.9223], ["O", 0.6257, 0.1933, 0.9741], ["O", 0.6905, 0.9914, 0.8535], ["Ti", 0.4843, 0.2076, 0.711], ["O", 0.6031, 0.5448, 0.698], ["O", 0.3533, 0.3242, 0.9794], ["O", 0.8881, 0.3396, 0.9707], ["O", 0.3588, 0.4505, 0.4682], ["O", 0.8117, 0.6784, 0.5179], ["O", 0.803, 0.4341, 0.6708], ["O", 0.0314, 0.2864, 0.8851], ["O", 0.3798, 0.6148, 0.8542], ["Ti", 0.2297, 0.5229, 0.7869], ["Ti", 0.2436, 0.5414, 0.4992], ["O", 0.9188, 0.3808, 0.4735], ["O", 0.6496, 0.2979, 0.7209], ["O", 0.2591, 0.5, 0.5569], ["O", 0.5295, 0.8046, 0.6415], ["O", 0.1656, 0.8857, 0.9455], ["O", 0.7723, 0.7648, 0.8951], ["O", 0.0254, 0.331, 0.6875], ["Ti", 0.7022, 0.8064, 0.6269], ["Al", 0.6911, 0.1037, 0.5271], ["Ti", 0.992, 0.777, 0.5892], ["O", 0.2901, 0.957, 0.8632], ["Ti", 0.2506, 0.7344, 0.9456], ["O", 0.0842, 0.0544, 0.8912], ["O", 0.4715, 0.1275, 0.8599], ["O", 0.6838, 0.2402, 0.8877], ["Al", 0.5186, 0.8936, 0.5113], ["O", 0.8644, 0.8667, 0.4647], ["O", 0.2726, 0.9917, 0.7608], ["O", 0.9847, 0.5705, 0.6981]]}, "definitions": "The barrier for holes is the channel's valence edge less the insulator's, and that for electrons is the insulator's conduction edge less the channel's. By our own rule, the glass's valence edge passes over one filled level for every 20 anions, which in oxides usually puts it 0.2 to 0.7 eV under the highest, and with nitrogen can put it further. Its conduction edge passes over up to as many empty levels that are spread over fewer than ten atoms.", "run_times": ["r²SCAN and HSE06 on the channel's crystal in our DFT code (8 atoms): 85 s on 16 vCPUs (Intel Xeon).", "melt, quench and vibrations of the glass with PET-MAD, 6 runs (114 atoms): 1,011 to 3,259 s each on 4 vCPUs (AMD EPYC, Intel Xeon).", "r²SCAN relaxation of the glass in our DFT code, 6 runs (114 atoms): 155 to 1,145 s each on 16 vCPUs (AMD EPYC, Intel Xeon).", "levels of the glass in our DFT code, once with HSE06 and twice with dielectric-dependent PBE0, 6 runs (114 atoms): 428 to 789 s each on 16 vCPUs (AMD EPYC, Intel Xeon).", "melt and quench of the insulator on the channel with PET-MAD, 10 runs (234 atoms): 508 to 1,256 s each on 16 vCPUs (AMD EPYC, Intel Xeon).", "r²SCAN relaxation of the stack in our DFT code, 10 runs (234 atoms): 165 to 894 s each on 16 vCPUs (AMD EPYC, Intel Xeon)."]}